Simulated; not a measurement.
{"what": "The passage of one HCl molecule from the gas through graphene with a six-atom hole (one ring) whose 6 rim atoms each carry one H.", "series": ["Gases through graphene with a six-atom hole (one ring) whose 6 rim atoms each carry one H (the gas changes)", "HCl through openings in graphene (the opening changes)", "HCl through sheets with a six-atom hole (one ring) whose 6 rim atoms each carry one H (the sheet changes)"], "method": "Plane-wave PAW DFT in VASP 6.6.1, with Gaussian smearing of 0.05 eV, and a correction of the energy for the cell's dipole. Structures, and every value that names no other method, are from r²SCAN+rVV10 on a shifted 2×2 k-mesh, at its own lattice constant. Structures, paths and vibrations are on quicker settings (450 eV, coarser grids and softer datasets), and the values under energies are single points at 500 eV. At each minimum and top the next lower total moment was tried too. So was the next higher, if the free guest and the empty sheet have that much, if moments were opposed, or if the gap for turning a spin was under 1.2 eV. Where a low-lying state had two or more unpaired electrons on separate atoms, one start with those opposed was tried as well. The values of HSE06+D3(BJ), rev-vdW-DF2, RPBE+D3(0) are single points at those structures, from r²SCAN+rVV10's lowest spin state and any of another total within 0.4 eV, and not their own minima or saddles. D3 is added by the library dftd3, with no three-body term. Each value under energies includes the change that r²SCAN+rVV10 gave on a shifted 4×4 k-mesh. The periodic cell is neutral, with one guest, and the sheet free-standing, with no substrate or field. Spin is collinear, with no spin–orbit coupling. Energies are static, with no zero-point or thermal terms, except where they say so.", "search": "The learned potential PET-MAD-S 1.6 proposed the structures. It relaxed the gas from 36 random places and turns within the sheet, each at a fixed height and within 3.0 Å of the defect's middle, and from ten above it. From 2 of the lowest of those in which the gas and the sheet stayed whole, it pulled the gas out to both sides, which gave 2 whole ways through. r²SCAN+rVV10 followed the lowest from end to end, by our own optimiser: each image was relaxed across the path, with a spring to its proposed place, and the saddles of any highest humps were then converged with no spring. A saddle's order was tested only in the gas's own vibrations. Minima were relaxed in r²SCAN+rVV10 with every atom free and the cell fixed. No way was tried on which the gas comes out in pieces or changes atoms with the sheet, and reactions weren't searched for, so a lower route or minimum may exist.", "lab_check": "This kind missed four of its five marks against measurements, in r²SCAN+rVV10, one of them only for want of two rates. The barriers out of bilayer silica's cage for Ar, Kr and Xe are 1% under, 11% over and 22% over those that we infer from release temperatures on Ru (Zhong et al., Adv. Funct. Mater. 29, 1806583), so their rise from Ar to Xe is 57% too steep. Ten wells on graphene are 19% deeper in all than values scaled from graphite's, and neon's twice as deep. Three wells' heights are within 4%. Of twelve measured limits on rates through perfect sheets, ten are met, and for two we have no rate. We found no measured barrier for a known vacancy, boundary or hole, so those are unchecked.", "known_errors": "The search can miss a lower path or minimum. Eight random cases were searched again, harder and from another seed: seven gave the same within 2 meV, and one a top 16% higher. In cells 1.8 times as large, three cases on graphene and h-BN had tops and wells within 7%. The other functionals are at the main one's lattice constant, so part of their spread is strain. In graphene and h-BN, RPBE gains about 0.8 eV for each Å by which the sheet's bonds lengthen in all, which can be most of a low barrier, and rev-vdW-DF2 a third of that. On the chalcogenides that turns the relaxations' noise into up to 0.01 eV, or all of helium's well. ", "definitions": "Energies count from the free, relaxed gas and the empty sheet, unless they say otherwise. The path runs from above the sheet to below it. A height is that of the gas's centre of mass over the sheet's middle plane, as that lies about the opening. A well is a minimum in which the gas is whole, and none of its atoms lies within 1.2 times their covalent radii's sum of one of the sheet's. A minimum that fails that test counts as bonded, but for a noble gas's. The energy that is simply called the well's is that of the lowest before the path's first hump, or where the faces are alike, of any deeper one after its last, whose mirror image would come first. One within the opening is any between the first and last humps, and can lie outside the sheet. The contacts are the shortest, and the tightest for the atoms' covalent radii, and needn't be whole shells. An element's widening is the mean move, away from the gas and within the sheet's plane, of its atom that is nearest to the gas and any up to 0.3 Å further. A tilt is the angle of the line from its Cl to its H from the upward normal.", "empty_sheet": {"cell": "C66H6", "lattice_constant_A": 2.456, "faces_are_alike": true, "widest_straight_channel_radius_to_the_nuclei_A": 1.81, "buckling_A": 0.01, "cell_moment_muB": 0, "about": "It was relaxed from the lowest form that an earlier search, in our DFT code, had found from starts near the plain cut. One whose atoms have hopped to other sites could be lower.", "largest_move_as_the_opening_relaxed_A": 0.12}, "free_gas": {"bonds_A": ["Cl–H 1.276"], "moment_muB": 0}, "energies": {"top_over_the_free_gas_eV": {"r²SCAN+rVV10": 2.37, "HSE06+D3(BJ)": 2.45, "rev-vdW-DF2": 2.24, "RPBE+D3(0)": 2.14}, "well_over_the_free_gas_eV": {"r²SCAN+rVV10": -0.261, "HSE06+D3(BJ)": -0.23, "rev-vdW-DF2": -0.231, "RPBE+D3(0)": -0.267}, "top_over_the_well_eV": {"r²SCAN+rVV10": 2.63, "HSE06+D3(BJ)": 2.68, "rev-vdW-DF2": 2.47, "RPBE+D3(0)": 2.41}}, "agreement": {"top_over_the_free_gas": "The 4 functionals span 0.31 eV (13% of r²SCAN+rVV10's value), and agree on the sign.", "well_over_the_free_gas": "The 4 functionals span 0.037 eV (14% of r²SCAN+rVV10's value), and agree on the sign."}, "the_gas's_vibrations_per_cm": {"about": "Harmonic, with the sheet held still, and negative where imaginary. Those under about 100 are within the noise.", "free": [2961], "at_the_top": [246, 285, 434, 547, 2590], "along_the_path": -137}, "what_zero_point_energy_would_add_to_the_top_eV": 0.071, "rates": {"about": "Passages a second through one opening, from the gas at 1 bar, by harmonic transition-state theory with no tunnelling: the prefactor times exp(−top/kT). The prefactor has the ideal gas's free energy, and its vibrations and zero-point energy, free and at the top, with the sheet held still and soft or imaginary modes taken as at least 50 cm⁻¹. It counts one saddle, however many alike there are, and assumes that the opening is empty, so it's rough, by a factor of ten or more. A method whose rate would exceed that at which the gas arrives at the channel is left out.", "at_25_C": {"the_gas's_entropy_J_per_mol_K": 187, "log10_of_arrivals_per_s": 8.4, "log10_of_the_prefactor_per_s": 3.7, "log10_of_the_rate_per_s": {"r²SCAN+rVV10": -36.3, "HSE06+D3(BJ)": -37.7, "rev-vdW-DF2": -34.1, "RPBE+D3(0)": -32.4}, "spread_in_decades": 5.2}, "at_400_C": {"the_gas's_entropy_J_per_mol_K": 211, "log10_of_arrivals_per_s": 8.2, "log10_of_the_prefactor_per_s": 4.3, "log10_of_the_rate_per_s": {"r²SCAN+rVV10": -13.5, "HSE06+D3(BJ)": -14.1, "rev-vdW-DF2": -12.5, "RPBE+D3(0)": -11.8}, "spread_in_decades": 2.3}}, "well_before_the_top": {"height_A": 2.41, "from_the_axis_A": 0.61, "tilt_degrees": 114, "own_bonds_A": ["Cl–H 1.287"], "closest_contacts_A": ["H to C 2.41", "H to H 2.27", "Cl to H 3.02", "Cl to H 3.03", "Cl to H 3.05", "Cl to C 3.51"], "bader_charge_e": 0.0, "largest_move_of_a_sheet_atom_A": 0.37, "cell_moment_muB": 0}, "top_of_the_path": {"height_A": -0.11, "from_the_axis_A": 0.01, "tilt_degrees": 77, "own_bonds_A": ["Cl–H 1.298"], "closest_contacts_A": ["H to H 1.75", "H to H 2.03", "H to H 2.04", "Cl to H 2.10", "Cl to H 2.10", "Cl to H 2.12", "Cl to H 2.12", "Cl to H 2.26", "H to C 2.05"], "bader_charge_e": 0.0, "widening_A": {"H": 0.15, "C": 0.07}, "largest_move_of_a_sheet_atom_A": 1.42, "cell_moment_muB": 0, "energy_of_deforming_the_sheet_alone_eV": 0.99}, "path": {"about": "In r²SCAN+rVV10 on the quicker settings and the coarser mesh, with the smearing's entropy. Here energies count from the first image, in which the gas is already near the sheet, at about -0.10 eV from the free gas. The images include the saddles that were climbed. The others are only roughly relaxed, on springs, and can lie a few per cent over those. Of two humps that mirror each other only one was climbed.", "images_height_A": [3.73, 3.2, 2.67, 2.23, 1.77, 1.24, 0.68, 0.17, -0.11, -0.77, -1.28, -1.81, -2.09, -2.25, -2.64, -3.2, -3.73], "images_eV": [0.0, -0.07, -0.14, -0.14, 0.02, 0.53, 1.47, 2.32, 2.46, 1.73, 0.93, 0.38, 0.08, -0.13, -0.14, -0.07, 0.0], "images_tilt_degrees": [108, 107, 106, 115, 121, 119, 106, 87, 77, 44, 35, 19, 37, 70, 75, 74, 73], "saddles": [{"height_A": -0.11, "eV": 2.46}]}, "structures": {"about": "Cartesian positions in Å, from r²SCAN+rVV10, of the guest and then of 24 of the sheet's atoms about its way.", "cell": [[14.737, 0.0, 0.0], [-7.368, 12.762, 0.0], [0.0, 0.0, 14.0]], "empty": ["C -1.22 3.56 0.00", "C 0.00 2.89 0.00", "C 2.47 -2.83 0.00", "C 2.50 -1.45 0.00", "C 2.50 1.45 0.00", "C 3.69 0.72 0.00", "C 1.22 3.56 0.00", "C 2.47 2.83 0.00", "C 3.69 -0.72 0.00", "C -3.69 0.72 0.00", "C -2.47 -2.83 0.00", "C -1.22 -3.56 0.00", "C -3.69 -0.72 0.00", "C -2.50 -1.45 0.00", "C -2.50 1.45 0.00", "C -2.47 2.83 0.00", "C 0.00 -2.89 0.00", "C 1.22 -3.56 0.00", "H -1.57 -0.91 0.00", "H -1.57 0.91 0.00", "H 0.00 1.81 0.00", "H 1.57 0.91 0.00", "H 1.57 -0.91 0.00", "H 0.00 -1.81 0.00"], "well_before_the_top": ["Cl -0.02 0.57 2.41", "H -0.01 1.75 1.89", "C -1.22 3.56 -0.15", "C 0.00 2.90 -0.23", "C 2.47 -2.83 0.11", "C 2.50 -1.44 0.09", "C 2.51 1.44 -0.11", "C 3.69 0.72 -0.03", "C 1.22 3.56 -0.15", "C 2.47 2.83 -0.12", "C 3.69 -0.72 0.03", "C -3.69 0.72 -0.04", "C -2.47 -2.83 0.10", "C -1.22 -3.55 0.13", "C -3.69 -0.72 0.02", "C -2.50 -1.44 0.08", "C -2.51 1.44 -0.12", "C -2.47 2.83 -0.13", "C 0.00 -2.89 0.18", "C 1.22 -3.55 0.14", "H -1.57 -0.90 0.12", "H -1.57 0.90 -0.16", "H 0.00 1.83 -0.37", "H 1.57 0.90 -0.15", "H 1.57 -0.90 0.13", "H 0.00 -1.82 0.24"], "top_of_the_path": ["Cl -0.04 -0.02 -0.13", "H 1.06 0.61 0.15", "C -1.23 3.57 -0.13", "C -0.04 2.96 -0.52", "C 2.48 -2.85 -0.13", "C 2.54 -1.51 -0.52", "C 2.57 1.48 -0.91", "C 3.72 0.71 -0.64", "C 1.21 3.59 -0.51", "C 2.48 2.86 -0.64", "C 3.71 -0.75 -0.52", "C -3.71 0.74 0.49", "C -2.48 -2.86 0.61", "C -1.21 -3.58 0.49", "C -3.71 -0.72 0.61", "C -2.55 -1.47 0.83", "C -2.54 1.50 0.50", "C -2.48 2.85 0.12", "C 0.04 -2.95 0.49", "C 1.23 -3.57 0.12", "H -1.66 -0.96 1.15", "H -1.62 1.04 0.80", "H -0.11 1.94 -0.85", "H 1.74 1.00 -1.41", "H 1.63 -1.07 -0.85", "H 0.09 -1.93 0.79"]}, "run_times": ["r²SCAN+rVV10 relaxations of the perfect sheet's unit in VASP, at eight lattice constants (2 atoms): 292 s on 8 vCPUs (AMD EPYC).", "r²SCAN+rVV10 relaxation in VASP, with any trials of other spin states, 6 runs (72 to 74 atoms): 612 to 1,994 s each on 16 vCPUs (AMD EPYC, Intel Xeon).", "r²SCAN+rVV10 relaxation in VASP, with any trials of other spin states (2 atoms): 515 s on 8 vCPUs (AMD EPYC).", "a search for resting places and paths, by the learned potential PET-MAD-S 1.6 (74 atoms): 816 s on 8 vCPUs (AMD EPYC).", "r²SCAN+rVV10 relaxation of one image across its path, in VASP, 17 runs (74 atoms): 338 to 1,190 s each on 16 vCPUs (AMD EPYC, Intel Xeon).", "r²SCAN+rVV10 search for a saddle in VASP, with the guest's vibrations and any trials of other spin states there (74 atoms): 2,338 s on 16 vCPUs (AMD EPYC).", "single points in VASP, with any trials of other spin states, by r²SCAN+rVV10, rev-vdW-DF2, RPBE+D3(0), 3 runs (72 to 74 atoms): 2,180 to 3,184 s each on 16 vCPUs (AMD EPYC).", "single points in VASP, with any trials of other spin states, by r²SCAN+rVV10, HSE06+D3(BJ), 3 runs (72 to 74 atoms): 1,112 to 3,826 s each on 32 vCPUs (AMD EPYC).", "single points in VASP, with any trials of other spin states, by r²SCAN+rVV10 (72 atoms): 646 s on 16 vCPUs (AMD EPYC).", "the guest's vibrations by finite differences, in r²SCAN+rVV10, in VASP (2 atoms): 434 s on 8 vCPUs (AMD EPYC).", "single points in VASP, with any trials of other spin states, by r²SCAN+rVV10, rev-vdW-DF2, RPBE+D3(0) (2 atoms): 154 s on 8 vCPUs (AMD EPYC).", "single points in VASP, with any trials of other spin states, by r²SCAN+rVV10, HSE06+D3(BJ) (2 atoms): 148 s on 8 vCPUs (AMD EPYC).", "single points in VASP, with any trials of other spin states, by r²SCAN+rVV10 (2 atoms): 54 s on 8 vCPUs (AMD EPYC)."]}